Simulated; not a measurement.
{"formula": "Sr2AgAu", "space_group": "P2_1/m", "property": "optical response and colour of a metal", "method": {"name": "r²SCAN", "program": "dft", "known_error": "In our tests on 21 metals, its reflectance near 633 nm missed the measured one by 4 percentage points in the median, but by 19 to 28 in copper, TiN and AuAl₂, and in an earlier test by 38 in VN."}, "notes": ["The spectrum is that of independent particles, without local fields or spin–orbit coupling. The free electrons' damping isn't calculated, but taken as 0.1 eV. The transitions between bands are smeared by 0.1 eV, and their lifetimes, which would smooth peaks and dips, are left out.", "A reflectance is a flat surface's at normal incidence, and the colour is that of its mirror reflection in daylight. They and ε are means over polarisations. The film is free-standing and has that mean ε, and the sunlight is AM1.5G. The sphere is far smaller than the wavelength, and a value for a range is a mean over photon energy. The dip is the lowest clear local minimum from 390 to 750 nm, and its place is only rough.", "r²SCAN puts the filled d bands of Ag and Au too high, so any transitions from them begin too low, in a true metal by some tenths of an eV.", "The lowest plasmon is taken as the first energy at which ε₁ rises through zero with an ε₂ under 2, or under 5 if that zero is sharp. The strongest peak of energy loss can lie far higher."], "structure": {"cell": {"a": 6.271, "b": 4.728, "c": 8.759, "beta": 110.5}, "sites": [["Sr", "2e", 0.2182, 0.25, 0.4331], ["Sr", "2e", 0.2254, 0.25, 0.9277], ["Ag", "2e", 0.647, 0.25, 0.7858], ["Au", "2e", 0.6433, 0.25, 0.2867]], "relaxed_in": "r²SCAN", "starting_structure": "a calculated one from the Alexandria database"}, "values": {"unscreened_plasma_energy_of_free_electrons_eV": 4.08, "least_unscreened_plasma_energy_over_polarisations_eV": 3.5, "polarisation_of_plasmon_and_onset": "in the direction in which the crystal conducts best", "lowest_plasmon_eV": 7.35, "interband_onset_eV": null, "reflectance_percent": {"450 nm": 46, "550 nm": 52, "633 nm": 55, "650 nm": 55}, "permittivity_at_633_nm": {"ε1": -4.9, "ε2": 9.9}, "dip_in_reflectance": {"wavelength_nm": 460, "reflectance_percent": 46}, "interband_ε2": {"0.5 eV": 22, "0.75 eV": 39, "1 eV": 27, "1.25 eV": 16, "1.5 eV": 12, "2 eV": 9.5, "3 eV": 5.7, "5 eV": 3.6}, "plasmonic_quality_−ε1/ε2_at_633_nm": 0.49, "colour_CIELAB": {"L*": 78, "a*": 1, "b*": 5, "C*": 5}, "sunlight_absorbed_by_an_opaque_piece_percent": 39, "daylight_through_a_10_nm_film_percent": 45, "width_of_hyperbolic_range_eV": 0.0, "absorption_of_a_small_sphere_in_water_um2_per_um3": {"400 to 700 nm": 36, "700 to 1350 nm": 8.4}, "mean_interband_ε2_from_800_to_2500_nm": 24}, "ground_state": {"method": "r²SCAN", "program": "dft", "energy_above_hull_meV_per_atom": 0, "magnetic_order": "none"}, "notes_on_the_results": {"notes": ["The free electrons' plasma energy is 4.08 eV (5.0 along b, 3.6 at 10° from c and 3.5 at 31° from a). The plasmon is given for light polarised in the direction in which the crystal conducts best. That polarisation's ε₁ first rises through zero at 4.00 eV, but with an ε₂ of 2.1 that is too damped to count as a plasmon. With such a loss a zero counts only if its width is under a fifth of its energy, and this one's width is 0.97 eV. The lowest zero that is sharp, or has little loss, is the plasmon at 7.35 eV.", "Up to 8 eV, the mean ε₂ of the transitions between bands has local peaks of 41 at 0.8 eV and 4.0 at 5.2 eV. For light polarised in the direction in which the crystal conducts best, the ε₂ of the transitions between bands is already over 1 at 0.3 eV, the lowest energy that is looked at, so no onset is given. A clear window, in which it stays under 1 just above the plasmon, is looked for only where the plasmon lies under 5 eV.", "At 633 nm, depending on the polarisation, the reflectance runs from 52 to 57%, a contrast of 5 points.", "Between 0.5 and 5 eV, a small sphere of it in water absorbs with its most prominent peak at 3.48 eV, where its cross-section for each volume is 120 μm² per μm³ and ε is −2.9 + 2.3i for the polarisation that absorbs most. The sphere's plasmon needs ε₁ near −3.5 and a small ε₂.", "From 5.29 eV to 6.22 eV, ε₁ is negative for one polarisation and positive for another, and that is the widest of several such stretches. But to count as hyperbolic it has to be larger in size than ε₂ in both, and no such range is 0.05 eV wide. Within that stretch it comes nearest at 6.08 eV, where ε is −0.46 + 2.8i along b and 0.65 + 4.2i along c."]}, "run_times": {"this_property": ["r²SCAN single point with independent-particle optics (8 atoms, 240 k-points, 120-point k-mesh for the optics, 146 bands, k·p interpolation between the k-points): 2.9 min on 4 vCPUs (Intel Xeon)."]}}